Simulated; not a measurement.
{"material": "amorphous SiO₂/largely crystalline HfO₂ with an oxide layer of 75% Ho and 25% Nb", "family": "dipole layers between amorphous silica and largely crystalline hafnia", "design": {"dopant": "Nb", "codopant": "Ho", "share": 75}, "added_cations_1e14_per_cm2": {"Ho": 5.44, "Nb": 1.81}, "method": "Learned potentials made this structure. NEP89 quenched the two films, and PET-MAD relaxed them, and then, with every mass set to 25 u, melted the middle of the stack at 5000 K, held it at 3200 K for 4.5 ps, cooled it to 1400 K in 9 ps and then to 100 K, and relaxed it. r²SCAN in our DFT code at 500 eV (PAW, Γ point, dipole correction) then relaxed it for up to 12 steps, towards 0.12 eV/Å. Atoms tagged 0 stayed where the potentials put them, and those tagged 2 moved as one body. The undoped stacks' and crystalline oxides' values were calculated beforehand in our DFT code, with the same PAW files. A threshold shift is the vacuum step of a blank, which is the same stack with a layer of HfO₂, less this stack's. The learned potential is poor for open 4f shells, so it melted Y in place of Ho, and only the DFT relaxation tells the two apart. There Ho is trivalent, with its 4f electrons held in the core, so their levels are left out of the gap.", "check_against_measurements": "This method missed its check: for six elements, differences between mean shifts were 0.32 V off, where 0.25 was allowed and predicting no change gives 0.44. That supports a large change's direction, and not its size. The other quantities are unchecked. No measured shift was compared for Ho. No measured shift was compared for Nb.", "limits": "There is no silicon channel, gate metal or fixed charge, and the layer was put at the interface by hand. The potentials have no explicit long-range electrostatics. PET-MAD's energies favour large dipoles more than r²SCAN's do, so it probably exaggerates differences between layers. The slab's free faces can set its gap. The melt's height is fixed by an assumed volume for each oxide, which the added thickness mostly repeats.", "note": "This is one small glass. Its step scatters from glass to glass by 0.6 to 1.2 V, depending on the layer, so only the mean of many is a prediction. A state's shares are as our DFT code divides it among the atoms, and another division would give other shares.", "caution": "Some of these results are doubtful; see the notes after them.", "zero_of_the_shifts": "The blank only adds HfO₂ to HfO₂, which should shift nothing, yet its vacuum step lies 0.26 ± 0.05 V from that of the stack with no layer, for an unknown cause. So the zero of these shifts is unsure by about that much, and those from the blank were mostly more negative than the measured ones.", "threshold_shift_of_all_cells_V": {"mean": -0.393, "standard_error": 0.077, "cells": 127, "mean_from_the_stack_with_no_layer": -0.137}, "r2SCAN": {"vacuum_step_hafnia_less_silica_eV": -1.34, "slab_gap_eV": 3.718, "highest_filled_state_shares": {"Si": 0.0, "O": 0.95, "Hf": 0.04, "Ho": 0.01, "Nb": 0.0}, "lowest_empty_state_shares": {"Si": 0.02, "O": 0.34, "Hf": 0.04, "Ho": 0.01, "Nb": 0.59}, "threshold_shift_V": 0.093, "largest_force_left_eV_per_angstrom": 0.413, "dopants": {"Ho": {"effective_coordination_number": 5.61, "oxygen_bond_angstrom": 2.277, "share_of_its_oxygens_on_Si": 0.26, "share_of_its_oxygens_on_Hf": 0.74}, "Nb": {"effective_coordination_number": 4.06, "oxygen_bond_angstrom": 1.867, "share_of_its_oxygens_on_Si": 0.44, "share_of_its_oxygens_on_Hf": 0.22}}, "Si_O_Si_bridges": 43, "oxygens_on_one_Si": 10, "O_O_bonds": 0}, "structure_from_the_learned_potentials": {"cell_angstrom": [10.5, 10.5, 29.0], "elements": "Si O O O O O O Si O Si O O Si O Si Si O O O O O O O Si O Si Si Si O Si O O Si O Si O O O Si Si O O O O O O Si Si O O O O O O Si Si O O O O O Si Si O O O O Si O Si O Si Hf O O Hf O O Hf Hf Hf O O Hf O O Hf O O O O O O Hf Hf O O Hf O O O O O O O O Hf O O Hf O O Hf Hf O O Hf O O O O O O Hf O Hf O O O Hf O O O Hf Hf Hf Hf O O O O O Hf Hf O O Ho O Nb O Ho O O O O Ho Ho Ho O O O Nb O O O Ho", "tags": "1110101010101110100110010101011000111110100101100001110011010011010000012111122211122211212122121112111211122212212212112221211112122121212122221111111111111111111111", "positions_angstrom": [[4.977, 0.371, 13.321], [9.05, 1.837, 10.657], [5.843, 3.109, 14.131], [4.388, 4.452, 5.992], [4.739, 1.114, 11.897], [7.135, 4.186, 5.925], [1.704, 2.854, 12.254], [8.097, 5.47, 6.301], [7.856, 3.359, 12.43], [2.338, 1.19, 5.737], [6.154, 1.315, 9.722], [5.652, 2.505, 7.37], [5.447, 7.165, 9.535], [6.953, 6.562, 9.789], [7.993, 6.791, 13.432], [0.326, 8.301, 8.362], [8.984, 5.857, 14.351], [5.387, 7.601, 7.97], [7.51, 8.94, 6.904], [4.838, 9.248, 13.032], [3.282, 7.267, 12.011], [2.685, 3.723, 7.705], [7.8, 0.941, 7.494], [1.209, 3.678, 10.978], [9.202, 10.196, 5.348], [8.759, 3.37, 11.069], [0.176, 9.542, 5.68], [1.495, 9.393, 10.75], [9.549, 5.746, 5.6], [4.836, 1.917, 10.494], [8.682, 7.38, 12.101], [5.148, 8.707, 5.708], [6.307, 1.23, 8.142], [0.181, 9.492, 7.294], [9.777, 0.673, 11.498], [4.137, 4.975, 12.582], [9.611, 8.112, 9.493], [4.354, 6.051, 10.016], [7.344, 5.199, 9.002], [5.132, 10.328, 5.965], [9.329, 9.09, 18.227], [1.743, 5.409, 5.765], [5.978, 4.854, 8.206], [0.7, 0.311, 10.786], [0.517, 6.892, 7.572], [3.563, 1.904, 9.464], [3.436, 5.793, 11.345], [0.481, 6.482, 5.998], [0.49, 7.967, 5.212], [2.345, 2.781, 5.279], [3.814, 0.568, 5.419], [5.194, 8.427, 10.53], [1.614, 8.737, 9.265], [10.154, 4.168, 11.208], [2.765, 4.144, 6.134], [6.256, 7.944, 6.64], [7.808, 4.048, 9.985], [2.959, 9.685, 11.306], [8.501, 5.274, 7.876], [5.328, 3.388, 10.985], [6.557, 0.323, 5.302], [7.849, 10.387, 6.233], [4.111, 8.628, 11.732], [8.855, 9.837, 11.392], [1.267, 0.123, 5.107], [1.177, 2.83, 9.552], [5.297, 0.058, 7.59], [2.272, 2.344, 8.45], [1.971, 1.234, 7.32], [5.749, 4.013, 6.816], [7.004, 6.656, 6.021], [9.501, 8.367, 11.124], [9.977, 2.187, 23.458], [1.998, 0.828, 20.172], [7.464, 2.217, 17.988], [0.17, 8.961, 19.806], [9.915, 0.271, 20.288], [3.579, 3.936, 23.884], [2.136, 7.434, 22.362], [4.727, 5.684, 23.45], [0.634, 5.536, 19.577], [8.672, 0.575, 15.942], [3.885, 5.945, 17.909], [9.975, 5.686, 23.466], [5.977, 5.685, 21.865], [6.019, 0.434, 23.832], [3.384, 0.125, 16.271], [1.988, 3.749, 20.1], [8.827, 7.437, 23.893], [1.383, 9.266, 18.233], [8.83, 0.443, 23.892], [10.454, 1.439, 17.9], [8.828, 3.935, 23.888], [4.726, 9.182, 23.456], [0.287, 1.895, 19.857], [0.726, 9.179, 21.881], [3.072, 1.591, 17.605], [10.38, 10.104, 16.71], [1.448, 0.381, 15.656], [0.77, 3.938, 23.83], [7.25, 0.348, 20.295], [10.286, 8.577, 15.541], [7.039, 7.524, 20.202], [3.254, 9.183, 22.068], [1.78, 7.392, 20.192], [5.449, 5.605, 15.461], [2.845, 7.731, 18.357], [8.506, 2.187, 22.068], [0.77, 0.436, 23.831], [7.392, 7.436, 22.359], [9.05, 6.307, 17.026], [3.578, 7.434, 23.883], [9.978, 9.186, 23.468], [9.236, 2.859, 17.211], [8.505, 9.188, 22.081], [3.251, 5.685, 22.067], [7.429, 5.728, 15.931], [0.733, 2.185, 21.875], [7.152, 3.982, 20.297], [10.14, 2.915, 15.385], [0.725, 5.689, 21.879], [3.257, 2.183, 22.074], [6.02, 3.941, 23.831], [6.543, 2.172, 19.734], [3.579, 0.432, 23.887], [5.864, 9.358, 19.718], [2.331, 6.212, 15.136], [6.736, 8.904, 17.933], [4.982, 3.342, 18.88], [7.393, 0.437, 22.364], [10.033, 3.848, 18.886], [8.504, 5.687, 22.078], [6.018, 7.431, 23.827], [8.16, 7.451, 18.501], [7.39, 3.938, 22.359], [3.396, 2.102, 19.403], [4.726, 2.184, 23.463], [9.738, 7.041, 19.786], [5.98, 2.191, 21.88], [4.851, 0.734, 19.641], [0.769, 7.437, 23.84], [5.98, 9.18, 21.874], [2.141, 3.934, 22.358], [2.142, 0.433, 22.36], [2.096, 5.053, 10.849], [3.736, 0.782, 14.319], [5.555, 2.751, 16.54], [9.934, 1.172, 13.052], [5.854, 4.164, 12.661], [5.383, 0.624, 16.463], [6.95, 9.704, 15.818], [6.489, 0.499, 13.956], [1.286, 6.249, 17.863], [3.602, 8.745, 16.786], [6.79, 5.811, 12.901], [8.197, 2.079, 14.216], [1.265, 1.994, 14.15], [0.237, 6.586, 15.663], [0.557, 8.383, 11.64], [6.76, 6.014, 17.856], [7.342, 7.669, 14.683], [3.698, 5.453, 16.071], [4.413, 7.962, 19.577], [7.65, 3.726, 15.956], [3.533, 3.649, 15.98], [5.557, 5.631, 19.591]]}, "structure_after_r2SCAN": {"cell_angstrom": [10.5, 10.5, 29.0], "elements": "Si O O O O O O Si O Si O O Si O Si Si O O O O O O O Si O Si Si Si O Si O O Si O Si O O O Si Si O O O O O O Si Si O O O O O O Si Si O O O O O Si Si O O O O Si O Si O Si Hf O O Hf O O Hf Hf Hf O O Hf O O Hf O O O O O O Hf Hf O O Hf O O O O O O O O Hf O O Hf O O Hf Hf O O Hf O O O O O O Hf O Hf O O O Hf O O O Hf Hf Hf Hf O O O O O Hf Hf O O Ho O Nb O Ho O O O O Ho Ho Ho O O O Nb O O O Ho", "tags": "1110101010101110100110010101011000111110100101100001110011010011010000012111122211122211212122121112111211122212212212112221211112122121212122221111111111111111111111", "positions_angstrom": [[4.878, 0.383, 13.224], [9.04, 1.811, 10.474], [5.36, 2.799, 13.719], [4.388, 4.452, 5.992], [4.662, 0.995, 11.762], [7.135, 4.186, 5.925], [1.771, 2.868, 12.187], [8.097, 5.47, 6.301], [7.718, 3.09, 12.352], [2.338, 1.19, 5.737], [6.15, 1.296, 9.716], [5.652, 2.505, 7.37], [5.427, 7.152, 9.522], [6.941, 6.577, 9.755], [7.951, 6.537, 13.107], [0.326, 8.301, 8.362], [8.878, 5.5, 13.972], [5.387, 7.601, 7.97], [7.51, 8.94, 6.904], [4.792, 9.225, 13.034], [3.208, 7.281, 11.953], [2.685, 3.723, 7.705], [7.8, 0.941, 7.494], [1.163, 3.684, 10.961], [9.202, 10.196, 5.348], [8.685, 3.281, 11.05], [0.176, 9.542, 5.68], [1.509, 9.378, 10.66], [9.549, 5.746, 5.6], [4.778, 1.849, 10.41], [8.7, 7.331, 11.946], [5.148, 8.707, 5.708], [6.307, 1.23, 8.142], [0.181, 9.492, 7.294], [9.827, 0.67, 11.292], [4.005, 4.968, 12.466], [9.6, 8.145, 9.444], [4.294, 6.06, 9.96], [7.342, 5.203, 8.999], [5.132, 10.328, 5.965], [9.481, 8.55, 17.635], [1.743, 5.409, 5.765], [5.978, 4.854, 8.206], [0.691, 0.269, 10.501], [0.517, 6.892, 7.572], [3.524, 1.798, 9.395], [3.328, 5.816, 11.255], [0.481, 6.482, 5.998], [0.49, 7.967, 5.212], [2.345, 2.781, 5.279], [3.814, 0.568, 5.419], [5.186, 8.404, 10.54], [1.664, 8.641, 9.225], [10.089, 4.061, 11.268], [2.765, 4.144, 6.134], [6.256, 7.944, 6.64], [7.776, 4.059, 9.999], [2.939, 9.69, 11.279], [8.501, 5.274, 7.876], [5.174, 3.36, 10.825], [6.557, 0.323, 5.302], [7.849, 10.387, 6.233], [4.074, 8.616, 11.7], [8.858, 9.853, 11.337], [1.267, 0.123, 5.107], [1.171, 2.851, 9.534], [5.297, 0.058, 7.59], [2.272, 2.344, 8.45], [1.971, 1.234, 7.32], [5.749, 4.013, 6.816], [7.004, 6.656, 6.021], [9.506, 8.388, 11.066], [9.984, 1.761, 22.818], [1.972, 0.373, 19.542], [7.548, 1.775, 17.424], [0.342, 8.551, 19.142], [9.912, -0.231, 19.627], [3.586, 3.51, 23.245], [2.144, 7.009, 21.723], [4.734, 5.258, 22.811], [0.666, 5.12, 19.066], [8.576, -0.167, 15.222], [3.859, 5.41, 17.157], [9.982, 5.26, 22.827], [5.984, 5.259, 21.226], [6.026, 0.008, 23.192], [3.096, -0.492, 15.977], [2.104, 3.388, 19.524], [8.834, 7.012, 23.254], [1.623, 8.958, 17.55], [8.838, 0.017, 23.253], [10.25, 1.198, 17.275], [8.835, 3.509, 23.248], [4.733, 8.756, 22.817], [0.229, 1.412, 19.21], [0.734, 8.754, 21.242], [3.017, 1.25, 17.055], [10.236, 9.656, 16.053], [1.328, -0.016, 15.107], [0.777, 3.512, 23.191], [7.235, -0.078, 19.654], [10.335, 7.977, 15.113], [7.079, 7.068, 19.592], [3.262, 8.757, 21.429], [1.856, 6.989, 19.565], [5.422, 5.144, 14.742], [2.907, 7.194, 17.68], [8.513, 1.762, 21.429], [0.778, 0.01, 23.192], [7.399, 7.011, 21.72], [9.038, 5.314, 16.709], [3.586, 7.008, 23.244], [9.985, 8.76, 22.829], [9.13, 2.877, 16.889], [8.512, 8.763, 21.442], [3.258, 5.259, 21.428], [7.308, 5.24, 15.451], [0.74, 1.76, 21.236], [7.119, 3.572, 19.633], [10.088, 2.777, 15.098], [0.732, 5.263, 21.24], [3.265, 1.758, 21.435], [6.027, 3.515, 23.192], [6.509, 1.749, 19.072], [3.586, 0.007, 23.248], [5.868, 8.948, 19.096], [2.171, 5.793, 14.505], [6.89, 8.493, 17.415], [4.957, 2.901, 18.223], [7.4, 0.012, 21.725], [10.035, 3.444, 18.678], [8.511, 5.262, 21.439], [6.026, 7.005, 23.188], [8.231, 6.97, 17.976], [7.397, 3.512, 21.72], [3.377, 1.727, 18.876], [4.733, 1.759, 22.824], [9.807, 6.653, 19.258], [5.987, 1.765, 21.241], [4.803, 0.301, 19.106], [0.776, 7.011, 23.201], [5.987, 8.755, 21.235], [2.148, 3.508, 21.719], [2.149, 0.008, 21.721], [1.957, 5.117, 10.787], [3.662, 0.75, 14.267], [5.104, 2.045, 15.847], [10.092, 1.171, 12.812], [5.689, 4.054, 12.507], [5.105, -0.082, 16.264], [6.704, 9.245, 15.34], [6.32, 0.542, 13.975], [1.263, 5.83, 17.305], [3.602, 8.064, 16.032], [6.795, 5.636, 12.42], [8.309, 1.719, 14.006], [1.42, 1.962, 14.072], [0.165, 5.978, 15.257], [0.553, 8.433, 11.588], [6.672, 5.74, 17.27], [7.246, 7.294, 14.391], [3.599, 5.047, 15.305], [4.49, 7.448, 18.873], [7.443, 3.278, 15.467], [3.184, 3.27, 15.293], [5.53, 5.178, 18.971]]}, "notes_on_the_results": {"known_limit": "Where our DFT code holds a lanthanide's 4f shell in the core, it uses pslibrary's PAW files with an added f projector. That projector was set by agreement with VASP, so a repeat in VASP isn't wholly independent. "}, "run_times": ["melt and quench of 2 cells with the learned potential PET-MAD, 64 runs (166 atoms): 2,017 to 4,886 s each on 4 vCPUs (AMD EPYC, Intel Xeon).", "r²SCAN relaxation in our DFT code, 128 runs (166 atoms): 128 to 1,450 s each on 16 vCPUs (AMD EPYC, Intel Xeon).", "HSE06 single point in our DFT code, 4 runs (166 atoms): 413 to 630 s each on 16 vCPUs (AMD EPYC)."]}